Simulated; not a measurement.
{"formula": "Cs2SrCrI6", "space_group": "C2/m", "property": "relaxed structure and formation energy", "method": {"name": "r²SCAN+U+rVV10 (U = 1 eV on Cr)", "program": "our DFT code", "known_error": "On oxides and halides with a U in our tests, it missed measured formation enthalpies by 0.03 eV per atom and volumes by 2% on average. Its competing phases and elements may have used any of our builds. Put on one zero, their energies agreed within 0.13 meV per atom in nine of ten, but about one magnetic run in fifty ended in another state."}, "notes": ["A learned potential took the relaxation's first steps, and DFT finished it. No distortion of lower symmetry was looked for, except any that an order of spins or orbitals brings, so the crystal may be unstable against one.", "The values with spin–orbit coupling rest on a further run, with no atom moved and the spins started along c. All the others leave it out. In our tests on six compounds, our DFT code and VASP differed by 0.01 eV per atom on average in the coupling's effect on the formation energy.", "The hull is built from a list of measured and predicted phases of these elements, in the same method. Most of those were relaxed by a learned potential and then loosely by DFT, which in a few left the potential's cell as it was.", "The energies of the metals with a U, and of O₂, F₂ and Cl₂, each have a shift that is fitted to measured formation enthalpies.", "A label such as I1 counts that element's sites, in the structure's order.", "The formation energy is relative to bcc Cs, fcc Sr (ferromagnetic in r²SCAN+rVV10, unlike the real metal; the moments lower that metal by about 8 meV per Sr atom), Cr's fitted energy and solid I₂.", "Our list of phases has no other structure of this formula, so none was compared.", "In our tests on five chlorides and bromides, the gap in r²SCAN with a U was up to 1.5 eV too narrow.", "r²SCAN+U+rVV10 can choose the wrong magnetic order, or give one to a crystal that really has none.", "With a U, an order of the d orbitals can distort a crystal far more than it really does."], "caution": "Some of these results are doubtful; see the notes after them.", "structure": {"cell": {"a": 14.343, "b": 8.11, "c": 7.676, "beta": 97.41}, "sites": [["Cs", "4i", 0.3275, 0, 0.2676], ["Sr", "2a", 0, 0, 0], ["Cr", "2c", 0, 0, 0.5], ["I", "4i", 0.1834, 0, 0.8025], ["I", "8j", 0.0827, 0.2454, 0.3147]], "relaxed_in": "r²SCAN+U+rVV10 (U = 1 eV on Cr)", "before_relaxation": {"source": "a calculated one from the Alexandria database", "space_group": "P-3m1", "cell": {"a": 8.476, "c": 7.722}, "sites": [["Cs", "2d", "1/3", "2/3", 0.3062], ["Sr", "1a", 0, 0, 0], ["Cr", "1b", 0, 0, 0.5], ["I", "6i", 0.1635, 0.8365, 0.7164]]}}, "values": {"formation_energy_eV_per_atom": -1.468, "energy_above_hull_meV_per_atom": 26, "band_gap_eV": 1.18, "gap_is_direct": false, "least_direct_gap_eV": 1.26, "density_g_per_cm3": 4.38, "volume_Å3_per_atom": 44.27, "magnetic_order": "ferromagnetic", "kind_of_order_is_decided_in_this_method": false, "net_moment_μB_per_formula_unit": 4.0, "formation_energy_with_spin_orbit_eV_per_atom": -1.453, "band_gap_with_spin_orbit_eV": 1.14, "dimensions_of_bonding": 3, "is_polar": false, "nearest_neighbours_Å": {"Cr–I": 2.8, "Sr–I": 3.2, "Cs–I": 3.89}, "neighbours": {"Cs": "9 I (3 at 3.89, 4 at 4.09 and 2 at 4.18 Å) [1 more I at 4.83 Å]", "Sr": "6 I (2 at 3.20 and 4 at 3.23 Å) [SrI₆ octahedron, angles 76 to 104°]", "Cr": "6 I (4 at 2.80 and 2 at 3.28 Å) [CrI₆ octahedron, uneven bonds]", "I1": "1 Sr at 3.20 Å, 1 Cr at 3.28 Å and 3 Cs (1 at 3.89 and 2 at 4.09 Å)", "I2": "1 Cr at 2.80 Å, 1 Sr at 3.23 Å and 3 Cs (1 at 3.89, 1 at 4.09 and 1 at 4.18 Å)"}, "shortest_distances_of_other_pairs_Å": {"Sr–Cr": 3.84}, "lowest_mixture_of_other_formulas": [{"formula": "CsCrI3", "space_group": "Pbcn", "share_of_atoms": 0.5, "formation_energy_eV_per_atom": -1.079, "structure_is_from": "the Materials Project"}, {"formula": "CsSr2I5", "space_group": "P2_1/c", "share_of_atoms": 0.4, "formation_energy_eV_per_atom": -1.937, "structure_is_from": "the Materials Project"}, {"formula": "CsI", "space_group": "Pm-3m", "share_of_atoms": 0.1, "formation_energy_eV_per_atom": -1.802, "structure_is_from": "the Materials Project"}], "energy_above_that_mixture_meV_per_atom": 26}, "notes_on_the_results": {"notes": ["Another state ties with parallel spins, which are shown by convention.", "The crystal's relaxation moved far from the starting structure.", "The crystal's relaxation began in space group P-3m1 with 10 atoms in the primitive cell, and didn't keep that symmetry.", "Through its 6 I, Sr shares faces with 2 Cr. Through its 6 I, Cr shares faces with 2 Sr. That count leaves out Cs.", "The magnetic order is undecided, since the lowest states are too close to rank with confidence.", "Occupations of the d shells' natural orbitals, out of 1 for each spin, with U = 1 eV on Cr: Cr, majority 0.99 × 3, 0.98, 0.40 and minority 0.17, 0.08, 0.04, 0.03 × 2.", "The electrons with a U may settle in several states, and this is the lowest that a search found in this cell. The orbitals with a U have less symmetry than the starting structure, and the atoms were free to follow.", "The band gap is indirect, from the zone-boundary point k = (0, 0, 0.5) to a point near k = (0, 0.49, 0.5). Both edges of the gap belong to the majority spin. The least direct gap within one spin lies at a point near k = (0, 0.4, 0.5). Here k is in the reciprocal axes of the conventional cell."]}, "run_times": {"relaxation_and_ground_state": ["The learned potential PET-OMat, first guess at the structure, which DFT may not use (10 atoms): 10 s on 4 vCPUs (Intel Xeon).", "Our DFT code, r²SCAN+U+rVV10 single point (10 atoms, 3×3×3 k-mesh, spin-polarised): 71 s on 4 vCPUs (Intel Xeon).", "Our DFT code, r²SCAN+U+rVV10 search for the lowest filling of the orbitals, 3 runs (10 atoms, spin-polarised, light settings): from 40 s (6 k-points) to 9.1 min (9 k-points) on 4 vCPUs (Intel Xeon), summing to 11 min.", "Our DFT code, r²SCAN+U+rVV10 single point, 17 runs (10 atoms, spin-polarised): from 12 s (18 k-points, light settings) to 46 s (72 k-points, light settings) on 4 vCPUs, summing to 8.5 min.", "Our DFT code, r²SCAN+U+rVV10 single point, 9 runs (spin-polarised, light settings): from 13 s (20 atoms, 15 k-points) to 34 s (40 atoms, 9 k-points) on 16 vCPUs, summing to 3.1 min.", "Our DFT code, r²SCAN+U+rVV10 relaxation, 5 runs (spin-polarised): from 17 s (10 atoms, 48 k-points, 2 steps) to 51 s (10 atoms, 48 k-points, 8 steps) on 16 vCPUs, summing to 3.0 min.", "Our DFT code, r²SCAN+U+rVV10 single point with band energies, 4 runs (10 atoms, spin-polarised): from 16 s (18 k-points, bands at 16 k-points) to 62 s (96 k-points, bands at 28 k-points) on 16 vCPUs, summing to 2.3 min.", "Our DFT code, r²SCAN+U+rVV10+SOC single point with band energies (10 atoms, 18 k-points, bands at 16 k-points): 48 s on 16 vCPUs (Intel Xeon).", "Together these used 3.8 vCPU-hours."]}}